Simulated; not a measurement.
{"material": "amorphous SiO₂/largely crystalline HfO₂ with an oxide layer of 75% Ba and 25% Yb", "family": "dipole layers between amorphous silica and largely crystalline hafnia", "design": {"dopant": "Yb", "codopant": "Ba", "share": 75}, "added_cations_1e14_per_cm2": {"Ba": 5.44, "Yb": 1.81}, "method": "Learned potentials made this structure. NEP89 quenched the two films, and PET-MAD relaxed them, and then, with every mass set to 25 u, melted the middle of the stack at 5000 K, held it at 3200 K for 4.5 ps, cooled it to 1400 K in 9 ps and then to 100 K, and relaxed it. r²SCAN in VASP at 420 eV (PAW, Γ point, dipole correction) then relaxed it for up to 12 steps, towards 0.12 eV/Å. Atoms tagged 0 stayed where the potentials put them, and those tagged 2 moved as one body. A threshold shift is the vacuum step of a blank, which is the same stack with a layer of HfO₂, less this stack's. The learned potential is poor for open 4f shells, so it melted Lu in place of Yb, and only the DFT relaxation tells the two apart. There Yb is trivalent, with its 4f electrons held in the core, so their levels are left out of the gap. Our DFT code has no PAW file of Eu, Gd or Yb with 4f in the core, so VASP calculated these cells. The undoped ones are our DFT code's.", "check_against_measurements": "This method missed its check: for six elements, differences between mean shifts were 0.32 V off, where 0.25 was allowed and predicting no change gives 0.44. That supports a large change's direction, and not its size. The other quantities are unchecked. No measured shift was compared for Ba. No measured shift was compared for Yb.", "limits": "There is no silicon channel, gate metal or fixed charge, and the layer was put at the interface by hand. The potentials have no explicit long-range electrostatics. PET-MAD's energies favour large dipoles more than r²SCAN's do, so it probably exaggerates differences between layers. The slab's free faces can set its gap. The melt's height is fixed by an assumed volume for each oxide, which the added thickness mostly repeats.", "note": "This is one small glass. Its step scatters from glass to glass by 0.6 to 1.2 V, depending on the layer, so only the mean of many is a prediction. A state's shares are of its weight inside VASP's PAW spheres, and another division would give other shares.", "zero_of_the_shifts": "The blank only adds HfO₂ to HfO₂, which should shift nothing, yet its vacuum step lies 0.26 ± 0.05 V from that of the stack with no layer, for an unknown cause. So the zero of these shifts is unsure by about that much, and those from the blank were mostly more negative than the measured ones.", "threshold_shift_of_all_cells_V": {"mean": -1.179, "standard_error": 0.086, "cells": 127, "mean_from_the_stack_with_no_layer": -0.911}, "r2SCAN": {"vacuum_step_hafnia_less_silica_eV": -1.804, "slab_gap_eV": 4.006, "highest_filled_state_shares": {"O": 0.97, "Si": 0.01, "Hf": 0.01, "Yb": 0.0, "Ba": 0.01}, "lowest_empty_state_shares": {"O": 0.15, "Si": 0.0, "Hf": 0.85, "Yb": 0.0, "Ba": 0.0}, "threshold_shift_V": -0.102, "largest_force_left_eV_per_angstrom": 0.13, "dopants": {"Ba": {"effective_coordination_number": 5.52, "oxygen_bond_angstrom": 2.715, "share_of_its_oxygens_on_Si": 0.58, "share_of_its_oxygens_on_Hf": 0.5}, "Yb": {"effective_coordination_number": 6.09, "oxygen_bond_angstrom": 2.25, "share_of_its_oxygens_on_Si": 0.5, "share_of_its_oxygens_on_Hf": 0.67}}, "Si_O_Si_bridges": 43, "oxygens_on_one_Si": 11, "O_O_bonds": 0}, "structure_from_the_learned_potentials": {"cell_angstrom": [10.5, 10.5, 30.0], "elements": "O O O O O Si O Si O O O O Si O Si O Si O Si O O O O Si O Si Si Si O Si O O O Si O Si Si O Si Si O O Si O O Si O Si O O O O O O O Si Si O O O O Si O O O O O O Si O O Si O Hf O O O O Hf Hf O O Hf O O Hf O O Hf O Hf O O O O O Hf O Hf O O O O O O O Hf O O O Hf Hf Hf O O Hf O Hf Hf O O O Hf Hf Hf O O O O O O Hf Hf Hf O O Hf O O O O O O Hf O Yb Ba O O O O Ba Ba Yb O Ba O Ba O Ba O", "tags": "00010111010101100110000000010110111000000010110111001100010111111011110112222121121122112121222212112222122121122112121222111122211211121111121211111111111111111", "positions_angstrom": [[1.98, 3.914, 8.14], [7.871, 2.614, 8.258], [5.545, 5.747, 6.762], [5.965, 8.305, 10.748], [4.013, 0.08, 6.182], [0.069, 0.329, 11.85], [1.483, 1.892, 15.56], [1.206, 5.541, 11.717], [9.98, 6.447, 5.38], [10.138, 1.822, 12.319], [4.756, 4.007, 8.529], [3.355, 9.816, 10.676], [0.583, 4.335, 8.869], [7.342, 9.974, 9.365], [3.69, 10.191, 12.235], [0.914, 9.46, 9.119], [7.845, 2.907, 6.643], [0.979, 4.104, 12.464], [2.125, 10.413, 9.728], [8.814, 4.104, 6.122], [8.344, 1.584, 5.807], [6.611, 7.559, 8.439], [1.002, 4.284, 5.726], [5.262, 9.753, 6.798], [1.362, 9.98, 6.606], [8.335, 0.04, 6.33], [10.143, 5.045, 6.22], [7.955, 0.271, 10.621], [5.351, 8.254, 6.174], [4.196, 5.342, 12.298], [9.435, 10.191, 10.845], [2.798, 0.661, 8.433], [6.31, 2.852, 13.321], [6.321, 8.932, 12.246], [4.277, 1.196, 12.548], [9.176, 7.733, 6.018], [5.084, 4.227, 6.96], [10.095, 8.07, 7.315], [2.203, 3.553, 6.552], [0.196, 9.522, 7.671], [6.27, 3.27, 6.392], [4.989, 9.603, 8.385], [5.11, 2.572, 12.308], [9.394, 0.018, 7.585], [8.028, 1.849, 10.565], [5.643, 4.1, 9.909], [2.123, 1.965, 6.247], [7.114, 4.957, 17.066], [7.006, 10.408, 11.921], [5.086, 5.293, 10.913], [6.756, 10.362, 6.669], [8.835, 9.25, 5.401], [2.526, 10.17, 13.316], [4.814, 9.166, 12.834], [10.26, 2.956, 9.042], [2.582, 0.539, 6.834], [6.294, 7.138, 6.892], [10.446, 9.932, 13.161], [7.734, 7.048, 6.211], [2.751, 6.006, 12.002], [9.193, 3.983, 11.13], [9.978, 3.432, 12.471], [4.884, 5.959, 13.604], [0.238, 6.659, 12.316], [1.35, 0.706, 10.904], [10.331, 5.324, 7.823], [5.356, 2.71, 10.717], [0.95, 5.29, 10.127], [8.562, 3.133, 9.697], [7.25, 4.368, 9.778], [3.7, 4.014, 6.144], [6.157, 8.887, 9.259], [8.203, 1.034, 16.918], [1.717, 7.27, 23.092], [5.214, 0.587, 24.62], [10.466, 0.9, 22.794], [5.213, 3.394, 24.558], [10.146, 2.507, 18.651], [8.717, 2.02, 23.087], [3.367, 8.534, 20.506], [6.252, 0.232, 15.052], [1.714, 0.587, 24.615], [3.541, 3.434, 20.405], [5.321, 0.154, 17.635], [5.218, 8.647, 24.566], [5.218, 7.271, 23.097], [7.291, 10.377, 19.779], [5.189, 7.341, 20.936], [3.467, 9.935, 24.192], [1.699, 7.346, 20.951], [10.468, 9.937, 24.19], [6.919, 4.817, 18.692], [3.466, 0.901, 22.8], [8.717, 5.834, 24.617], [5.212, 5.833, 24.62], [6.97, 8.679, 22.615], [8.642, 1.147, 18.843], [10.466, 6.153, 22.798], [5.369, 0.882, 19.473], [6.792, 2.271, 18.869], [1.715, 5.833, 24.613], [3.466, 6.154, 22.797], [1.713, 3.394, 24.553], [6.966, 6.155, 22.805], [3.727, 2.015, 19.045], [3.46, 3.423, 22.603], [10.464, 4.683, 24.182], [9.968, 10.249, 19.303], [10.466, 8.674, 22.612], [7.021, 3.575, 16.194], [10.328, 3.518, 20.376], [3.462, 4.684, 24.184], [5.215, 2.019, 23.091], [5.228, 4.661, 20.601], [8.629, 4.863, 20.571], [6.968, 9.937, 24.196], [4.962, 9.775, 20.53], [1.715, 2.019, 23.084], [6.831, 8.618, 20.499], [1.72, 8.645, 24.561], [8.715, 3.395, 24.556], [10.461, 3.425, 22.599], [8.835, 6.29, 19.119], [3.038, 1.066, 14.854], [0.156, 8.801, 20.433], [10.478, 7.576, 18.82], [6.964, 3.428, 22.605], [6.966, 0.904, 22.806], [8.718, 8.646, 24.569], [7.027, 7.41, 18.923], [3.053, 10.03, 15.974], [6.964, 4.684, 24.189], [6.945, 3.621, 20.455], [1.714, 6.353, 18.484], [8.752, 7.727, 20.872], [8.721, 0.588, 24.617], [6.2, 1.474, 16.488], [1.654, 2.727, 20.87], [1.547, 6.192, 16.607], [9.268, 3.68, 13.869], [1.923, 9.833, 20.215], [3.475, 8.677, 22.61], [5.792, 5.782, 16.576], [8.718, 7.273, 23.097], [8.579, 5.688, 17.101], [5.402, 4.188, 14.782], [0.06, 4.037, 16.075], [3.092, 4.936, 19.119], [0.211, 5.084, 19.141], [7.242, 7.994, 13.092], [5.306, 2.224, 21.049], [5.295, 8.516, 15.674], [8.521, 1.003, 14.212], [5.099, 6.104, 19.06], [4.492, 2.404, 15.589], [1.209, 8.097, 14.303], [8.679, 2.258, 20.864], [8.378, 6.537, 11.221], [3.439, 7.586, 18.715], [1.706, 0.76, 18.03], [4.008, 3.744, 12.761]]}, "structure_after_r2SCAN": {"cell_angstrom": [10.5, 10.5, 30.0], "elements": "O O O O O Si O Si O O O O Si O Si O Si O Si O O O O Si O Si Si Si O Si O O O Si O Si Si O Si Si O O Si O O Si O Si O O O O O O O Si Si O O O O Si O O O O O O Si O O Si O Hf O O O O Hf Hf O O Hf O O Hf O O Hf O Hf O O O O O Hf O Hf O O O O O O O Hf O O O Hf Hf Hf O O Hf O Hf Hf O O O Hf Hf Hf O O O O O O Hf Hf Hf O O Hf O O O O O O Hf O Yb Ba O O O O Ba Ba Yb O Ba O Ba O Ba O", "tags": "00010111010101100110000000010110111000000010110111001100010111111011110112222121121122112121222212112222122121122112121222111122211211121111121211111111111111111", "positions_angstrom": [[1.98, 3.914, 8.14], [7.871, 2.614, 8.258], [5.545, 5.747, 6.762], [6.01, 8.294, 10.757], [4.013, 0.08, 6.182], [0.039, 0.344, 11.866], [0.988, 1.633, 15.518], [1.126, 5.572, 11.703], [9.98, 6.447, 5.38], [10.138, 1.844, 12.341], [4.756, 4.007, 8.529], [3.284, 9.694, 10.626], [0.583, 4.335, 8.869], [7.326, 9.991, 9.36], [3.581, 10.087, 12.181], [0.914, 9.46, 9.119], [7.845, 2.907, 6.643], [0.889, 4.171, 12.524], [2.106, 10.402, 9.72], [8.814, 4.104, 6.122], [8.344, 1.584, 5.807], [6.611, 7.559, 8.439], [1.002, 4.284, 5.726], [5.262, 9.753, 6.798], [1.362, 9.98, 6.606], [8.335, 0.04, 6.33], [10.143, 5.045, 6.22], [7.945, 0.272, 10.616], [5.351, 8.254, 6.174], [4.085, 5.294, 12.264], [9.428, 10.209, 10.84], [2.798, 0.661, 8.433], [6.043, 2.717, 13.35], [6.271, 8.946, 12.263], [4.08, 1.116, 12.391], [9.176, 7.733, 6.018], [5.084, 4.227, 6.96], [10.095, 8.07, 7.315], [2.203, 3.553, 6.552], [0.196, 9.522, 7.671], [6.27, 3.27, 6.392], [4.989, 9.603, 8.385], [4.918, 2.48, 12.236], [9.394, 0.018, 7.585], [8.011, 1.85, 10.576], [5.615, 4.069, 9.914], [2.123, 1.965, 6.247], [6.621, 4.626, 17.017], [6.995, 10.394, 11.925], [5.039, 5.255, 10.928], [6.756, 10.362, 6.669], [8.835, 9.25, 5.401], [2.412, 9.977, 13.256], [4.738, 9.111, 12.774], [10.26, 2.956, 9.042], [2.582, 0.539, 6.834], [6.294, 7.138, 6.892], [10.35, 9.978, 13.197], [7.734, 7.048, 6.211], [2.672, 6.033, 12.008], [9.193, 3.976, 11.094], [9.924, 3.442, 12.466], [4.761, 5.821, 13.623], [0.106, 6.683, 12.224], [1.348, 0.688, 10.929], [10.331, 5.324, 7.823], [5.304, 2.665, 10.683], [0.977, 5.256, 10.124], [8.563, 3.122, 9.692], [7.216, 4.34, 9.8], [3.7, 4.014, 6.144], [6.162, 8.883, 9.258], [7.798, 0.724, 16.845], [1.103, 6.875, 22.95], [4.601, 0.192, 24.477], [9.853, 0.505, 22.651], [4.6, 2.999, 24.415], [9.573, 2.126, 18.586], [8.104, 1.624, 22.945], [2.772, 8.14, 20.383], [6.042, -0.01, 14.86], [1.101, 0.192, 24.472], [2.949, 2.999, 20.265], [4.929, -0.199, 17.407], [4.604, 8.252, 24.424], [4.604, 6.876, 22.954], [6.695, 10.013, 19.702], [4.581, 6.95, 20.822], [2.854, 9.54, 24.049], [1.097, 6.943, 20.827], [9.855, 9.542, 24.047], [6.412, 4.441, 18.626], [2.852, 0.506, 22.657], [8.103, 5.439, 24.475], [4.598, 5.438, 24.477], [6.357, 8.284, 22.472], [8.075, 0.766, 18.79], [9.853, 5.758, 22.655], [4.8, 0.498, 19.251], [6.23, 1.897, 18.728], [1.101, 5.438, 24.47], [2.852, 5.759, 22.655], [1.099, 2.999, 24.41], [6.352, 5.76, 22.662], [3.139, 1.599, 18.884], [2.846, 3.028, 22.46], [9.85, 4.288, 24.04], [9.361, 9.848, 19.215], [9.852, 8.279, 22.469], [6.593, 3.268, 16.109], [9.733, 3.14, 20.284], [2.849, 4.289, 24.041], [4.602, 1.624, 22.948], [4.63, 4.229, 20.432], [8.034, 4.455, 20.513], [6.354, 9.542, 24.053], [4.342, 9.359, 20.242], [1.102, 1.624, 22.941], [6.206, 8.241, 20.364], [1.106, 8.25, 24.419], [8.102, 3.0, 24.414], [9.848, 3.03, 22.456], [8.251, 5.909, 19.089], [2.567, 0.808, 14.863], [-0.443, 8.411, 20.327], [9.881, 7.184, 18.753], [6.351, 3.033, 22.462], [6.353, 0.509, 22.664], [8.104, 8.251, 24.427], [6.421, 7.029, 18.823], [2.505, 9.761, 15.95], [6.351, 4.289, 24.046], [6.353, 3.214, 20.338], [1.134, 5.972, 18.473], [8.136, 7.325, 20.76], [8.108, 0.193, 24.474], [5.834, 1.15, 16.326], [1.06, 2.314, 20.749], [1.004, 5.844, 16.602], [9.085, 3.69, 13.796], [1.313, 9.414, 20.093], [2.862, 8.282, 22.467], [5.249, 5.399, 16.555], [8.104, 6.878, 22.955], [8.04, 5.412, 17.046], [4.942, 3.935, 14.766], [-0.417, 3.769, 16.154], [2.484, 4.511, 19.025], [-0.396, 4.707, 19.079], [7.099, 7.995, 13.2], [4.71, 1.787, 20.895], [5.159, 8.193, 15.427], [8.334, 1.034, 14.161], [4.511, 5.706, 18.924], [4.077, 2.076, 15.496], [0.927, 7.997, 14.293], [8.081, 1.862, 20.751], [8.14, 6.38, 11.387], [2.851, 7.158, 18.639], [1.064, 0.382, 17.941], [3.818, 3.681, 12.642]]}, "run_times": ["melt and quench of 2 cells with the learned potential PET-MAD, 64 runs (161 atoms): 2,278 to 5,481 s each on 4 vCPUs (AMD EPYC, Intel Xeon).", "r²SCAN relaxation in VASP, 127 runs (161 atoms): 1,347 to 9,140 s each on 16 vCPUs (AMD EPYC, Intel Xeon).", "HSE06 single point in VASP, 4 runs (161 atoms): 1,898 to 2,344 s each on 16 vCPUs (AMD EPYC)."]}